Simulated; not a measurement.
{"material": "amorphous Mg₀.₉Hf₀.₁O₁.₁ on monolayer WSe₂", "family": "amorphous insulators on monolayer channels", "design": {"channel": "WSe2", "host": "Mg", "guest": "Hf", "share": 0.1, "nitrogen": 0}, "what": "one cell of amorphous Mg₀.₉Hf₀.₁O₁.₁", "formula": "Hf6Mg54O66", "method": "Quenched from the melt with the learned potential PET-MAD, which also gave the vibrations, and relaxed with its cell in r²SCAN (our DFT code). The gap with vibrations is from one snapshot, so its difference from the gap at rest is noisy. A gap is at Γ. It passes over one filled level for every 20 anions, and up to as many empty ones that are spread over fewer than ten atoms. The optical permittivity is from r²SCAN in VASP.", "check_against_measurements": {"summary": "This method failed its check, against 20 barriers for holes by photoemission on MoS₂ and WS₂ of one or more layers. A change of insulator was 1.31 eV off (root mean square), where 0.5 was allowed and predicting no change gives 1.28. The values were 1.0 eV off, and the worst, one each of TiO₂ and ZnO, 2.5 eV. Three changes of channel on silica were 0.95 eV off, against 0.57. Six conduction edges by internal photoemission were from 0.4 eV too low to 1.4 eV too high. These figures are from before hydrogen was tethered to the anions in the melt. The channel's gap, which the barrier for electrons subtracts, is unchecked, as are the density, the permittivity and the bonds.", "properties": {}}, "caveats": ["By our own rule, a cell is partly crystallised if its cations' strongest Bragg peak is over half a perfect crystal's. Glassy ones have 0.15 to 0.4 of it, and some lie between.", "The hybrid's gaps of these glasses can miss those of real films by about 2 eV either way. Silica's is 9.9 eV against a measured 8.9 (Afanas'ev and Stesmans, 2000)."], "quench_ps": 14.1, "partly_crystallised": false, "density_g_cm3": 4.023, "optical_permittivity_zz": 3.113, "gap_ev": {"r2scan": 3.767, "hse06": 4.719, "dielectric_dependent_pbe0": 6.126, "dielectric_dependent_pbe0_with_vibrations": 6.011}, "cations": {"Hf": {"anions_around": 6.167, "median_bond_angstrom": 2.101}, "Mg": {"anions_around": 4.796, "median_bond_angstrom": 2.044}}, "largest_force_left_ev_angstrom": 0.012, "structure_from_learned_potential": {"lattice_angstrom": [[11.247, 0.0, 0.0], [0.0, 11.247, 0.0], [0.0, 0.0, 11.247]], "sites_fractional": [["Mg", 0.7414, 0.2452, 0.9599], ["Mg", 0.0852, 0.6094, 0.1554], ["Mg", 0.3178, 0.7194, 0.3177], ["O", 0.8755, 0.8206, 0.8248], ["O", 0.0589, 0.9768, 0.6044], ["O", 0.0245, 0.439, 0.1942], ["Hf", 0.9314, 0.3178, 0.4934], ["O", 0.9542, 0.0857, 0.2353], ["O", 0.4792, 0.9136, 0.3715], ["O", 0.4179, 0.1825, 0.3778], ["Mg", 0.3306, 0.6581, 0.6299], ["Mg", 0.4422, 0.949, 0.994], ["O", 0.917, 0.6585, 0.2564], ["O", 0.9961, 0.6262, 0.7407], ["Mg", 0.2916, 0.8282, 0.8182], ["Mg", 0.7386, 0.8172, 0.67], ["Mg", 0.6195, 0.9527, 0.2698], ["O", 0.3447, 0.8438, 0.643], ["Mg", 0.9148, 0.4118, 0.0457], ["O", 0.2108, 0.5263, 0.0377], ["Mg", 0.2039, 0.89, 0.5441], ["Mg", 0.375, 0.4582, 0.469], ["O", 0.3998, 0.3216, 0.7857], ["Mg", 0.5732, 0.6383, 0.5758], ["O", 0.6003, 0.2785, 0.0697], ["O", 0.4291, 0.079, 0.1555], ["O", 0.4345, 0.774, 0.9325], ["O", 0.6209, 0.8036, 0.5476], ["Mg", 0.5976, 0.0994, 0.0766], ["O", 0.3282, 0.2626, 0.0089], ["O", 0.7966, 0.3993, 0.591], ["Mg", 0.1981, 0.363, 0.9952], ["O", 0.1217, 0.7378, 0.5619], ["Mg", 0.6636, 0.4057, 0.4521], ["O", 0.9624, 0.0919, 0.8273], ["Mg", 0.8375, 0.6414, 0.8405], ["O", 0.1996, 0.1469, 0.2382], ["O", 0.4944, 0.0964, 0.9102], ["O", 0.1896, 0.1557, 0.7803], ["O", 0.4257, 0.648, 0.2058], ["O", 0.8799, 0.7526, 0.5352], ["Mg", 0.187, 0.8768, 0.0832], ["Mg", 0.7577, 0.3292, 0.7411], ["O", 0.5819, 0.9085, 0.0965], ["Mg", 0.5279, 0.7359, 0.0982], ["Mg", 0.4801, 0.325, 0.9509], ["Mg", 0.8238, 0.5789, 0.5738], ["Mg", 0.4498, 0.2167, 0.5465], ["O", 0.6614, 0.7069, 0.235], ["Hf", 0.1099, 0.5978, 0.8956], ["Hf", 0.0306, 0.2607, 0.8308], ["Mg", 0.6351, 0.4931, 0.9944], ["O", 0.8493, 0.26, 0.1084], ["O", 0.275, 0.9823, 0.9628], ["Mg", 0.1078, 0.0164, 0.3102], ["Mg", 0.5189, 0.43, 0.7264], ["O", 0.0737, 0.2952, 0.3869], ["O", 0.1348, 0.4156, 0.832], ["Hf", 0.3592, 0.0233, 0.3123], ["O", 0.8466, 0.8325, 0.0813], ["O", 0.7719, 0.9192, 0.3476], ["Mg", 0.5803, 0.7263, 0.8244], ["Mg", 0.1753, 0.132, 0.5994], ["O", 0.6374, 0.386, 0.8526], ["O", 0.2488, 0.6535, 0.804], ["O", 0.7298, 0.1557, 0.7361], ["Mg", 0.8892, 0.4913, 0.3005], ["Mg", 0.0924, 0.5695, 0.6012], ["O", 0.8129, 0.3392, 0.351], ["Mg", 0.7249, 0.7559, 0.4083], ["Mg", 0.039, 0.2513, 0.2097], ["O", 0.2483, 0.5042, 0.5894], ["O", 0.4787, 0.6051, 0.7324], ["O", 0.0466, 0.9752, 0.0377], ["Mg", 0.1203, 0.0193, 0.8785], ["Mg", 0.7113, 0.8875, 0.9833], ["O", 0.2992, 0.4112, 0.3112], ["Mg", 0.2731, 0.1252, 0.0867], ["O", 0.6488, 0.896, 0.8115], ["Mg", 0.9364, 0.0956, 0.6472], ["Mg", 0.3567, 0.498, 0.1557], ["O", 0.1103, 0.7315, 0.026], ["Mg", 0.8968, 0.9308, 0.4718], ["Mg", 0.5068, 0.2447, 0.2453], ["Mg", 0.8073, 0.0106, 0.816], ["O", 0.0169, 0.881, 0.3567], ["Mg", 0.9802, 0.8333, 0.9662], ["O", 0.6921, 0.5817, 0.4494], ["Mg", 0.3849, 0.6023, 0.8988], ["Hf", 0.7945, 0.6664, 0.127], ["O", 0.7643, 0.4871, 0.1232], ["Mg", 0.9267, 0.1053, 0.0538], ["O", 0.4631, 0.4948, 0.0075], ["Mg", 0.2512, 0.2502, 0.378], ["O", 0.1146, 0.8567, 0.8117], ["O", 0.255, 0.8878, 0.2418], ["O", 0.5354, 0.0696, 0.6017], ["O", 0.522, 0.3818, 0.5567], ["Mg", 0.4848, 0.9058, 0.5485], ["Mg", 0.5522, 0.5854, 0.317], ["O", 0.2316, 0.0329, 0.4504], ["Mg", 0.58, 0.0586, 0.7718], ["O", 0.6755, 0.6733, 0.9742], ["O", 0.2805, 0.2607, 0.5565], ["O", 0.8542, 0.1436, 0.4882], ["O", 0.8283, 0.9608, 0.637], ["Mg", 0.7083, 0.084, 0.5737], ["O", 0.721, 0.6443, 0.7117], ["O", 0.6514, 0.1306, 0.2524], ["O", 0.9807, 0.5075, 0.4706], ["Hf", 0.9993, 0.8158, 0.6831], ["O", 0.0693, 0.245, 0.0103], ["O", 0.0167, 0.2511, 0.6416], ["Mg", 0.8111, 0.1453, 0.3122], ["Mg", 0.027, 0.7143, 0.3987], ["Mg", 0.3443, 0.1695, 0.8561], ["O", 0.9338, 0.5852, 0.9802], ["O", 0.1618, 0.6364, 0.3118], ["Mg", 0.7112, 0.3356, 0.1967], ["Mg", 0.9048, 0.9114, 0.2269], ["Mg", 0.1353, 0.4645, 0.3443], ["Mg", 0.2581, 0.3647, 0.6947], ["O", 0.7592, 0.0631, 0.9811], ["O", 0.8761, 0.3384, 0.8726], ["O", 0.4284, 0.6297, 0.4617], ["O", 0.5734, 0.4051, 0.2957]]}, "structure_after_r2scan": {"lattice_angstrom": [[11.459, 0.102, -0.044], [0.102, 11.271, -0.181], [-0.044, -0.181, 10.996]], "sites_fractional": [["Mg", 0.7401, 0.2386, 0.9483], ["Mg", 0.0765, 0.6074, 0.1534], ["Mg", 0.3115, 0.7174, 0.3111], ["O", 0.8767, 0.8198, 0.822], ["O", 0.0497, 0.9729, 0.5995], ["O", 0.0225, 0.4362, 0.1912], ["Hf", 0.9329, 0.3179, 0.4928], ["O", 0.9512, 0.0922, 0.2386], ["O", 0.4818, 0.9199, 0.3723], ["O", 0.4144, 0.1831, 0.3825], ["Mg", 0.3379, 0.6573, 0.6268], ["Mg", 0.4378, 0.9501, 0.0023], ["O", 0.9151, 0.6556, 0.2588], ["O", 0.0013, 0.625, 0.7393], ["Mg", 0.2902, 0.8301, 0.8218], ["Mg", 0.7416, 0.8173, 0.6699], ["Mg", 0.6192, 0.9597, 0.2744], ["O", 0.3442, 0.8429, 0.643], ["Mg", 0.9095, 0.4122, 0.0422], ["O", 0.2094, 0.5269, 0.0422], ["Mg", 0.2021, 0.8891, 0.5472], ["Mg", 0.3831, 0.458, 0.4608], ["O", 0.4054, 0.3159, 0.7764], ["Mg", 0.5801, 0.6378, 0.5762], ["O", 0.6009, 0.275, 0.0616], ["O", 0.4268, 0.0779, 0.1563], ["O", 0.4364, 0.7764, 0.9353], ["O", 0.621, 0.8024, 0.5482], ["Mg", 0.596, 0.0996, 0.0746], ["O", 0.3282, 0.266, 0.0071], ["O", 0.8005, 0.4024, 0.5901], ["Mg", 0.1944, 0.3626, 0.0044], ["O", 0.1209, 0.7375, 0.5585], ["Mg", 0.6664, 0.4048, 0.4501], ["O", 0.9594, 0.0934, 0.833], ["Mg", 0.8432, 0.64, 0.8377], ["O", 0.1993, 0.1412, 0.239], ["O", 0.4862, 0.0903, 0.9105], ["O", 0.1873, 0.1464, 0.7829], ["O", 0.4275, 0.6479, 0.2043], ["O", 0.8797, 0.7547, 0.5325], ["Mg", 0.1836, 0.8768, 0.0859], ["Mg", 0.7607, 0.3347, 0.7399], ["O", 0.5827, 0.911, 0.099], ["Mg", 0.5297, 0.7404, 0.1036], ["Mg", 0.479, 0.3239, 0.9482], ["Mg", 0.8285, 0.5796, 0.5696], ["Mg", 0.446, 0.218, 0.5577], ["O", 0.6604, 0.7096, 0.2371], ["Hf", 0.1151, 0.5969, 0.895], ["Hf", 0.0342, 0.2597, 0.8318], ["Mg", 0.633, 0.4937, 0.9949], ["O", 0.8473, 0.2608, 0.0976], ["O", 0.2708, 0.9771, 0.9677], ["Mg", 0.1046, 0.0195, 0.3139], ["Mg", 0.5211, 0.4296, 0.7256], ["O", 0.0753, 0.2963, 0.3867], ["O", 0.1384, 0.4116, 0.8326], ["Hf", 0.3569, 0.0228, 0.3145], ["O", 0.8453, 0.8288, 0.0809], ["O", 0.7724, 0.9245, 0.3473], ["Mg", 0.5836, 0.7269, 0.825], ["Mg", 0.1709, 0.1355, 0.5996], ["O", 0.6397, 0.3898, 0.8494], ["O", 0.2517, 0.6523, 0.8058], ["O", 0.726, 0.1605, 0.7513], ["Mg", 0.887, 0.4891, 0.2988], ["Mg", 0.0982, 0.5704, 0.596], ["O", 0.8142, 0.3369, 0.3478], ["Mg", 0.7265, 0.7585, 0.4077], ["Mg", 0.0367, 0.2499, 0.2075], ["O", 0.2541, 0.5058, 0.5838], ["O", 0.4828, 0.6052, 0.7324], ["O", 0.0411, 0.9723, 0.0435], ["Mg", 0.1172, 0.0187, 0.8848], ["Mg", 0.7101, 0.8858, 0.9861], ["O", 0.2984, 0.4084, 0.305], ["Mg", 0.2756, 0.1294, 0.0851], ["O", 0.6503, 0.8937, 0.8124], ["Mg", 0.9337, 0.0953, 0.6493], ["Mg", 0.3575, 0.4985, 0.1516], ["O", 0.1085, 0.7312, 0.0266], ["Mg", 0.8974, 0.9315, 0.4719], ["Mg", 0.5045, 0.2455, 0.2522], ["Mg", 0.8082, 0.0078, 0.8184], ["O", 0.0159, 0.8826, 0.3506], ["Mg", 0.9784, 0.8309, 0.9677], ["O", 0.6964, 0.5801, 0.4456], ["Mg", 0.3908, 0.6079, 0.8977], ["Hf", 0.7933, 0.6665, 0.1278], ["O", 0.763, 0.4874, 0.1248], ["Mg", 0.9232, 0.1057, 0.0501], ["O", 0.4631, 0.4945, 0.0028], ["Mg", 0.2502, 0.2523, 0.3795], ["O", 0.1153, 0.857, 0.8108], ["O", 0.2592, 0.8816, 0.2439], ["O", 0.537, 0.0704, 0.6058], ["O", 0.526, 0.3791, 0.5532], ["Mg", 0.486, 0.9052, 0.5509], ["Mg", 0.5542, 0.5879, 0.317], ["O", 0.2294, 0.0305, 0.4549], ["Mg", 0.5818, 0.055, 0.7775], ["O", 0.6735, 0.6729, 0.9759], ["O", 0.2765, 0.2589, 0.5609], ["O", 0.8491, 0.1488, 0.4938], ["O", 0.8219, 0.9656, 0.6375], ["Mg", 0.7063, 0.0892, 0.5789], ["O", 0.7248, 0.6448, 0.7097], ["O", 0.6496, 0.1362, 0.2546], ["O", 0.9805, 0.5059, 0.4713], ["Hf", 0.0008, 0.8147, 0.6816], ["O", 0.0748, 0.2397, 0.0131], ["O", 0.0186, 0.2457, 0.6401], ["Mg", 0.8073, 0.1465, 0.3157], ["Mg", 0.026, 0.7173, 0.3948], ["Mg", 0.3435, 0.1698, 0.8491], ["O", 0.9355, 0.5857, 0.9831], ["O", 0.1599, 0.6344, 0.3099], ["Mg", 0.7095, 0.3322, 0.1913], ["Mg", 0.9043, 0.9188, 0.2229], ["Mg", 0.1354, 0.4637, 0.3402], ["Mg", 0.2617, 0.3727, 0.6948], ["O", 0.7573, 0.0572, 0.985], ["O", 0.8825, 0.3422, 0.8671], ["O", 0.4345, 0.6269, 0.463], ["O", 0.5717, 0.4061, 0.2937]]}, "run_times": ["r²SCAN and HSE06 on the channel in our DFT code, 2 runs (3 to 12 atoms): 24 to 45 s each on 16 vCPUs (AMD EPYC, Intel Xeon).", "melt, quench and vibrations of the glass with PET-MAD, 6 runs (126 atoms): 3,063 to 3,180 s each on 4 vCPUs (AMD EPYC).", "r²SCAN relaxation of the glass in our DFT code, 6 runs (126 atoms): 109 to 370 s each on 16 vCPUs (AMD EPYC, Intel Xeon).", "levels of the glass in our DFT code, once with HSE06 and twice with dielectric-dependent PBE0, 6 runs (126 atoms): 371 to 721 s each on 16 vCPUs (AMD EPYC).", "melt and quench of the film with PET-MAD, 16 runs (161 atoms): 1,849 to 4,138 s each on 4 vCPUs (AMD EPYC, Intel Xeon).", "relaxation of the sheet on the film with PET-MAD and D3, 16 runs (197 atoms): 452 to 980 s each on 4 vCPUs (AMD EPYC).", "r²SCAN+rVV10 relaxation of the stack in our DFT code, 16 runs (197 atoms): 108 to 332 s each on 16 vCPUs (AMD EPYC, Intel Xeon)."]}